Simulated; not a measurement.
{"material": "amorphous SiO₂/largely crystalline HfO₂ with an oxide layer of Dy, at 3.6×10¹⁴ cations/cm²", "family": "thinner and thicker dipole layers between amorphous silica and largely crystalline hafnia", "design": {"dopant": "Dy", "codopant": null, "share": 50, "cations": 4}, "added_cations_1e14_per_cm2": {"Dy": 3.63}, "method": "Learned potentials made this structure. NEP89 quenched the two films, and PET-MAD relaxed them, and then, with every mass set to 25 u, melted the middle of the stack at 5000 K, held it at 3200 K for 4.5 ps, cooled it to 1400 K in 9 ps and then to 100 K, and relaxed it. r²SCAN in our DFT code at 500 eV (PAW, Γ point, dipole correction) then relaxed it for up to 12 steps, towards 0.12 eV/Å. Atoms tagged 0 stayed where the potentials put them, and those tagged 2 moved as one body. The undoped stacks' and crystalline oxides' values were calculated beforehand in our DFT code, with the same PAW files. A threshold shift is the vacuum step of a blank, which is the same stack with a layer of HfO₂, less this stack's. The learned potential is poor for open 4f shells, so it melted Y in place of Dy, and only the DFT relaxation tells the two apart. There Dy is trivalent, with its 4f electrons held in the core, so their levels are left out of the gap. The blank's layer has as many cations as this one. What HSE06 adds to the blank is taken from a blank with eight. No cell was tested for whether bonds still join the silica to the hafnia.", "check_against_measurements": "At this dose the method failed its check. With La, Al and Y, mean shifts from the blank were 0.165 V off, where predicting no shift gives 0.166, though the three came out in the measured order. From the stack with no layer, which wasn't the check's zero, they were 0.05 V off. The measured values were interpolated or scaled from other doses, and the other elements and quantities are unchecked at this one. Measured with Dy alone, in other stacks: about −0.25 V from a 1 nm cap, of which an unknown share reached the interface (Van Elshocht et al., Journal of Vacuum Science and Technology B 27, 209, 2009).", "limits": "There is no silicon channel, gate metal or fixed charge, and the layer was put at the interface by hand. The potentials have no explicit long-range electrostatics. PET-MAD's energies favour large dipoles more than r²SCAN's do, so it probably exaggerates differences between layers. The slab's free faces can set its gap. The melt's height is fixed by an assumed volume for each oxide, which the added thickness mostly repeats.", "note": "This is one small glass. Its step scatters from glass to glass by 0.6 to 1.2 V, depending on the layer, so only the mean of many is a prediction. A state's shares are as our DFT code divides it among the atoms, and another division would give other shares.", "caution": "Some of these results are doubtful; see the notes after them.", "zero_of_the_shifts": "The blank only adds HfO₂ to HfO₂, which should shift nothing, yet its vacuum step lies 0.21 ± 0.05 V from that of the stack with no layer, for an unknown cause. So the zero of these shifts is unsure by about that much, and those from the blank were mostly more negative than the measured ones. This layer's mean shift is negative from the blank and positive from the stack with no layer, so the calculation doesn't show which way it moves a threshold.", "threshold_shift_of_all_cells_V": {"mean": -0.096, "standard_error": 0.072, "cells": 127, "mean_from_the_stack_with_no_layer": 0.116}, "r2SCAN": {"vacuum_step_hafnia_less_silica_eV": -1.45, "slab_gap_eV": 4.041, "highest_filled_state_shares": {"O": 0.93, "Si": 0.02, "Hf": 0.03, "Dy": 0.01}, "lowest_empty_state_shares": {"O": 0.39, "Si": 0.0, "Hf": 0.61, "Dy": 0.0}, "threshold_shift_V": 0.227, "largest_force_left_eV_per_angstrom": 0.099, "dopants": {"Dy": {"effective_coordination_number": 5.35, "oxygen_bond_angstrom": 2.255, "share_of_its_oxygens_on_Si": 0.42, "share_of_its_oxygens_on_Hf": 0.68}}, "Si_O_Si_bridges": 43, "oxygens_on_one_Si": 10, "O_O_bonds": 0}, "structure_from_the_learned_potentials": {"cell_angstrom": [10.5, 10.5, 28.0], "elements": "O O Si O Si O Si O O O O Si O Si O O Si O O O O O O Si O O O O Si O O O Si Si Si O O Si O O Si O Si O O Si Si O O Si O Si Si O Si Si O O O O O O O O O O O Si O O Si Si Hf O O Hf O Hf Hf O O O O O O Hf O Hf O O O O O Hf Hf O Hf Hf O O Hf Hf O O Hf Hf Hf O O Hf O Hf O O O O O O Hf Hf O O O Hf O Hf O O O O O O O O O O O O Hf O O O Hf Hf O O O O O Dy Dy O Dy Dy", "tags": "1110001100010010101011111100111101111010010011000101000010111001101101012222221122122222112122221221112112112121112222121212112111211111211211211111111111", "positions_angstrom": [[5.426, 2.106, 8.893], [3.039, 6.051, 9.819], [0.461, 6.288, 10.964], [10.055, 2.446, 9.043], [4.059, 4.326, 6.093], [10.076, 6.903, 7.885], [3.166, 6.642, 11.349], [8.492, 1.301, 12.63], [9.13, 8.247, 6.006], [6.52, 6.773, 7.848], [8.006, 0.011, 5.938], [4.621, 9.114, 10.809], [5.602, 4.932, 6.027], [1.937, 6.441, 5.785], [0.92, 7.383, 9.834], [5.473, 0.71, 6.676], [7.752, 5.347, 13.271], [7.048, 4.171, 8.08], [7.371, 6.444, 12.123], [9.766, 10.467, 7.791], [8.962, 0.374, 10.236], [5.694, 8.132, 10.1], [2.967, 8.809, 13.812], [4.108, 1.288, 9.319], [4.767, 4.329, 9.777], [9.759, 7.013, 11.753], [3.003, 5.303, 5.247], [2.064, 6.485, 7.41], [9.008, 10.483, 11.803], [8.783, 4.13, 12.901], [2.041, 3.653, 9.291], [3.303, 8.242, 11.102], [3.913, 1.186, 6.52], [8.286, 7.594, 11.397], [6.175, 3.496, 9.343], [4.996, 9.796, 12.26], [1.706, 6.294, 12.008], [9.46, 9.825, 6.301], [6.801, 3.443, 10.799], [7.665, 1.368, 8.133], [1.809, 9.397, 6.042], [8.112, 7.618, 9.781], [6.841, 5.403, 7.024], [6.835, 9.361, 8.052], [8.089, 9.107, 11.966], [0.629, 3.278, 9.995], [6.793, 7.977, 8.907], [0.389, 10.054, 5.517], [3.007, 0.001, 5.81], [3.942, 10.051, 13.492], [3.948, 2.685, 5.801], [3.304, 4.65, 9.118], [1.074, 7.456, 8.246], [0.328, 6.162, 5.48], [9.141, 1.09, 8.807], [9.542, 6.713, 6.358], [2.705, 0.558, 12.784], [3.537, 4.511, 7.574], [4.357, 10.248, 9.697], [4.576, 0.112, 14.868], [0.08, 4.764, 10.466], [3.166, 1.264, 7.965], [1.465, 8.93, 7.605], [1.118, 2.26, 11.188], [1.206, 0.444, 15.096], [2.218, 7.992, 5.28], [10.465, 10.015, 12.293], [9.119, 2.608, 13.448], [8.254, 5.712, 6.245], [3.645, 1.97, 10.733], [6.946, 0.243, 7.182], [2.542, 1.986, 11.944], [9.804, 8.796, 22.316], [2.8, 2.298, 20.747], [8.049, 4.702, 22.742], [8.052, 0.888, 21.227], [9.798, 2.301, 20.744], [4.551, 0.888, 21.23], [1.112, 5.025, 17.211], [7.991, 1.248, 19.193], [2.8, 7.546, 20.73], [1.052, 9.94, 22.748], [5.677, 9.104, 17.77], [8.055, 9.945, 22.748], [9.802, 5.019, 20.928], [6.302, 8.797, 22.32], [6.3, 10.273, 20.938], [1.053, 6.134, 21.21], [4.56, 6.578, 19.003], [6.435, 1.078, 16.94], [4.548, 9.944, 22.753], [1.054, 6.238, 19.083], [9.807, 7.547, 20.728], [2.802, 3.552, 22.328], [6.301, 3.555, 22.324], [8.05, 2.259, 22.699], [2.792, 2.518, 18.586], [9.8, 3.553, 22.326], [9.803, 10.273, 20.932], [5.835, 3.614, 16.872], [4.574, 0.038, 16.96], [4.51, 5.049, 17.473], [4.553, 2.257, 22.704], [8.23, 3.458, 17.978], [6.453, 7.492, 18.459], [1.052, 0.887, 21.226], [9.722, 2.276, 18.657], [0.361, 3.918, 15.844], [1.052, 7.498, 22.686], [9.774, 7.347, 18.638], [1.052, 4.696, 22.744], [8.949, 7.819, 15.614], [2.779, 6.332, 17.09], [1.101, 1.115, 19.076], [6.302, 5.02, 20.922], [8.055, 7.504, 22.681], [6.297, 2.299, 20.743], [2.804, 5.017, 20.93], [2.631, 7.658, 18.575], [8.052, 6.137, 21.208], [0.797, 8.667, 18.507], [4.553, 4.701, 22.744], [8.376, 8.335, 17.51], [2.801, 8.795, 22.318], [0.912, 3.574, 18.598], [1.115, 9.527, 13.807], [1.047, 2.254, 22.701], [3.094, 9.206, 17.426], [9.918, 6.284, 16.917], [8.161, 9.558, 15.028], [6.304, 7.55, 20.729], [8.336, 6.182, 14.58], [4.489, 3.747, 18.99], [8.26, 2.482, 14.897], [0.17, 2.419, 13.618], [6.444, 4.602, 13.864], [4.555, 7.503, 22.681], [9.689, 0.982, 17.074], [6.318, 2.428, 18.548], [2.802, 10.271, 20.934], [2.895, 3.863, 16.881], [4.595, 1.155, 18.896], [4.552, 6.136, 21.209], [8.096, 0.764, 15.933], [0.246, 8.396, 15.197], [4.33, 5.957, 12.157], [3.092, 3.086, 13.004], [8.058, 6.368, 19.173], [2.854, 1.324, 16.954], [7.661, 4.499, 16.129], [5.114, 4.035, 12.174], [6.234, 6.178, 16.965], [1.164, 10.344, 17.197], [1.792, 2.583, 14.971]]}, "structure_after_r2SCAN": {"cell_angstrom": [10.5, 10.5, 28.0], "elements": "O O Si O Si O Si O O O O Si O Si O O Si O O O O O O Si O O O O Si O O O Si Si Si O O Si O O Si O Si O O Si Si O O Si O Si Si O Si Si O O O O O O O O O O O Si O O Si Si Hf O O Hf O Hf Hf O O O O O O Hf O Hf O O O O O Hf Hf O Hf Hf O O Hf Hf O O Hf Hf Hf O O Hf O Hf O O O O O O Hf Hf O O O Hf O Hf O O O O O O O O O O O O Hf O O O Hf Hf O O O O O Dy Dy O Dy Dy", "tags": "1110001100010010101011111100111101111010010011000101000010111001101101012222221122122222112122221221112112112121112222121212112111211111211211211111111111", "positions_angstrom": [[5.423, 2.1, 8.88], [3.016, 6.018, 9.834], [0.454, 6.281, 10.959], [10.055, 2.446, 9.043], [4.059, 4.326, 6.093], [10.076, 6.903, 7.885], [3.154, 6.608, 11.361], [8.403, 1.249, 12.609], [9.13, 8.247, 6.006], [6.52, 6.773, 7.848], [8.006, 0.011, 5.938], [4.614, 9.086, 10.793], [5.602, 4.932, 6.027], [1.937, 6.441, 5.785], [0.918, 7.382, 9.835], [5.473, 0.71, 6.676], [7.693, 5.31, 13.155], [7.048, 4.171, 8.08], [7.331, 6.393, 11.995], [9.766, 10.467, 7.791], [8.941, 0.364, 10.222], [5.699, 8.112, 10.099], [2.944, 8.745, 13.781], [4.118, 1.268, 9.309], [4.768, 4.317, 9.768], [9.74, 7.0, 11.739], [3.003, 5.303, 5.247], [2.064, 6.485, 7.41], [8.957, 10.448, 11.78], [8.743, 4.103, 12.821], [2.043, 3.633, 9.282], [3.306, 8.203, 11.086], [3.913, 1.186, 6.52], [8.269, 7.569, 11.351], [6.178, 3.485, 9.336], [4.982, 9.765, 12.242], [1.682, 6.301, 12.02], [9.46, 9.825, 6.301], [6.782, 3.402, 10.798], [7.665, 1.368, 8.133], [1.809, 9.397, 6.042], [8.136, 7.633, 9.738], [6.841, 5.403, 7.024], [6.835, 9.361, 8.052], [8.04, 9.072, 11.933], [0.63, 3.271, 9.983], [6.793, 7.977, 8.907], [0.389, 10.054, 5.517], [3.007, 0.001, 5.81], [3.888, 10.004, 13.44], [3.948, 2.685, 5.801], [3.302, 4.632, 9.116], [1.074, 7.456, 8.246], [0.328, 6.162, 5.48], [9.141, 1.09, 8.807], [9.542, 6.713, 6.358], [2.661, 0.469, 12.685], [3.537, 4.511, 7.574], [4.356, 10.227, 9.684], [4.488, 0.125, 14.799], [0.09, 4.754, 10.464], [3.166, 1.264, 7.965], [1.465, 8.93, 7.605], [1.11, 2.215, 11.14], [1.141, 0.384, 14.97], [2.218, 7.992, 5.28], [10.414, 9.98, 12.258], [9.044, 2.581, 13.384], [8.254, 5.712, 6.245], [3.658, 1.956, 10.725], [6.946, 0.243, 7.182], [2.514, 1.917, 11.899], [9.631, 8.765, 22.178], [2.628, 2.267, 20.609], [7.877, 4.671, 22.605], [7.88, 0.857, 21.09], [9.626, 2.27, 20.606], [4.379, 0.857, 21.093], [0.948, 4.999, 17.053], [7.825, 1.215, 19.057], [2.628, 7.515, 20.593], [0.88, 9.909, 22.61], [5.54, 9.082, 17.661], [7.883, 9.914, 22.61], [9.63, 4.988, 20.79], [6.13, 8.766, 22.182], [6.128, 10.242, 20.8], [0.881, 6.103, 21.073], [4.393, 6.547, 18.862], [6.283, 1.064, 16.824], [4.376, 9.913, 22.615], [0.885, 6.185, 18.944], [9.635, 7.516, 20.59], [2.63, 3.521, 22.191], [6.129, 3.524, 22.186], [7.877, 2.228, 22.562], [2.622, 2.498, 18.458], [9.628, 3.522, 22.188], [9.631, 10.242, 20.794], [5.681, 3.598, 16.733], [4.424, 0.015, 16.886], [4.349, 5.024, 17.335], [4.381, 2.226, 22.566], [8.073, 3.422, 17.841], [6.295, 7.454, 18.322], [0.88, 0.856, 21.088], [9.555, 2.231, 18.518], [0.225, 3.88, 15.698], [0.879, 7.467, 22.548], [9.609, 7.292, 18.506], [0.88, 4.665, 22.606], [8.818, 7.804, 15.499], [2.606, 6.32, 16.939], [0.931, 1.079, 18.939], [6.13, 4.989, 20.785], [7.882, 7.473, 22.544], [6.125, 2.268, 20.606], [2.631, 4.986, 20.792], [2.46, 7.615, 18.439], [7.88, 6.106, 21.071], [0.625, 8.609, 18.359], [4.381, 4.67, 22.606], [8.22, 8.296, 17.388], [2.629, 8.764, 22.18], [0.734, 3.534, 18.439], [1.072, 9.434, 13.739], [0.875, 2.222, 22.563], [2.943, 9.196, 17.354], [9.736, 6.229, 16.78], [8.035, 9.54, 14.917], [6.131, 7.518, 20.592], [8.227, 6.182, 14.457], [4.33, 3.727, 18.854], [8.165, 2.487, 14.818], [0.092, 2.36, 13.523], [6.398, 4.55, 13.764], [4.383, 7.472, 22.544], [9.524, 0.934, 16.934], [6.172, 2.418, 18.41], [2.629, 10.24, 20.797], [2.738, 3.838, 16.759], [4.433, 1.132, 18.769], [4.38, 6.104, 21.071], [7.929, 0.749, 15.798], [0.129, 8.384, 15.143], [4.288, 5.885, 12.177], [3.034, 3.006, 12.982], [7.888, 6.321, 19.038], [2.688, 1.304, 16.839], [7.507, 4.509, 16.003], [5.044, 3.94, 12.139], [6.071, 6.16, 16.822], [0.998, 10.303, 17.075], [1.71, 2.542, 14.888]]}, "notes_on_the_results": {"known_limit": "Where our DFT code holds a lanthanide's 4f shell in the core, it uses pslibrary's PAW files with an added f projector. That projector was set by agreement with VASP, so a repeat in VASP isn't wholly independent. "}, "run_times": ["melt and quench of 2 cells with the learned potential PET-MAD, 64 runs (154 atoms): 2,453 to 8,651 s each on 4 vCPUs (AMD EPYC, Intel Xeon).", "r²SCAN relaxation in our DFT code, 128 runs (154 atoms): 119 to 1,497 s each on 16 vCPUs (AMD EPYC, Intel Xeon).", "HSE06 single point in our DFT code, 4 runs (154 atoms): 420 to 805 s each on 16 vCPUs (AMD EPYC, Intel Xeon)."]}